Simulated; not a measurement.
{"material": "amorphous B₂Hf₂O₇ on GaN", "family": "amorphous insulators on GaN and silicon carbide", "design": {"channel": "GaN", "host": "Hf", "guest": "B", "share": 0.5, "nitrogen": 0}, "what": "one cell of amorphous B₂Hf₂O₇", "formula": "Hf20B20O70", "method": "Quenched from the melt with the learned potential PET-MAD, which also gave the vibrations, and relaxed with its cell in r²SCAN (our DFT code). The gap with vibrations is from one snapshot, so its difference from the gap at rest is noisy. A gap is at Γ. It passes over one filled level for every 20 anions, and up to as many empty ones that are spread over fewer than ten atoms. The optical permittivity is from r²SCAN in VASP.", "check_against_measurements": {"summary": "Barriers for holes were compared with 18 photoemission values from three groups, mostly of simple oxides on GaN. A change of insulator within one group's values was 0.63 eV off, against 1.03 eV for predicting no change, but among the metal oxides alone it was hardly better than predicting no change. Barriers for electrons failed the same check (1.6 eV off, no better than no change), and oxynitrides, the interface's own dipole and the other properties are unchecked.", "properties": {"barrier for holes": {"bar": "missed, with an error in a change of 0.63 eV, where 0.5 was allowed and predicting no change gives 1.03", "least_change_taken_as_resolved": "0.65 eV"}}, "failed": {"barrier for electrons": "an error in a change of 1.63 eV, against a bar of 0.50 and 1.60 for predicting no change"}}, "known_limit": "Against 12 measured cases on GaN and SiC, ten of this method's conduction edges were within about 0.8 eV, as often high as low. MgO's was about 3 eV too low, and that of an oxide of Al and Ti 1.5 eV too high. So a change in the barrier for electrons between insulators was no better than predicting none.", "caveats": ["By our own rule, a cell is partly crystallised if its cations' strongest Bragg peak is over half a perfect crystal's. Glassy ones have 0.15 to 0.4 of it, and some lie between.", "The hybrid's gaps of these glasses can miss those of real films by about 2 eV either way. Silica's is 9.9 eV against a measured 8.9 (Afanas'ev and Stesmans, 2000), and MgO's barriers on GaN are 2.3 eV for holes and 0.1 for electrons, against a measured 1.2 and 2.8 (Supardan and colleagues, 2019)."], "quench_ps": 14.1, "partly_crystallised": false, "density_g_cm3": 5.694, "optical_permittivity_zz": 3.015, "gap_ev": {"r2scan": 5.216, "hse06": 6.394, "dielectric_dependent_pbe0": 7.987, "dielectric_dependent_pbe0_with_vibrations": 7.64}, "cations": {"B": {"anions_around": 3.0, "median_bond_angstrom": 1.369}, "Hf": {"anions_around": 6.2, "median_bond_angstrom": 2.109}}, "largest_force_left_ev_angstrom": 0.035, "structure_from_learned_potential": {"lattice_angstrom": [[11.283, 0.0, 0.0], [0.0, 11.283, 0.0], [0.0, 0.0, 11.283]], "sites_fractional": [["O", 0.5922, 0.6014, 0.819], ["O", 0.7227, 0.6955, 0.0742], ["O", 0.7639, 0.4942, 0.1835], ["O", 0.5925, 0.0402, 0.9924], ["O", 0.3727, 0.0078, 0.5981], ["B", 0.6567, 0.0112, 0.8962], ["O", 0.9506, 0.7297, 0.0239], ["O", 0.1783, 0.912, 0.0617], ["O", 0.1476, 0.9415, 0.8008], ["Hf", 0.3487, 0.8251, 0.9952], ["O", 0.8118, 0.1146, 0.241], ["B", 0.7786, 0.9747, 0.4805], ["O", 0.4893, 0.7708, 0.098], ["O", 0.8227, 0.8198, 0.6721], ["B", 0.8434, 0.325, 0.4106], ["O", 0.2803, 0.7592, 0.6522], ["B", 0.8635, 0.1176, 0.3486], ["Hf", 0.6848, 0.7605, 0.758], ["B", 0.9246, 0.743, 0.9048], ["Hf", 0.2551, 0.6291, 0.5454], ["B", 0.7093, 0.7817, 0.3864], ["O", 0.9621, 0.2245, 0.7622], ["O", 0.7486, 0.309, 0.6602], ["B", 0.2067, 0.8181, 0.3378], ["O", 0.13, 0.3929, 0.2819], ["O", 0.6819, 0.226, 0.1238], ["O", 0.1457, 0.2022, 0.6485], ["O", 0.5786, 0.4796, 0.5939], ["O", 0.1228, 0.0144, 0.4974], ["O", 0.8692, 0.012, 0.4071], ["O", 0.8831, 0.4274, 0.4586], ["B", 0.483, 0.6321, 0.8706], ["O", 0.2709, 0.6935, 0.1087], ["O", 0.4233, 0.5745, 0.4779], ["O", 0.304, 0.8951, 0.3229], ["O", 0.3669, 0.4735, 0.2972], ["Hf", 0.2536, 0.2741, 0.9577], ["Hf", 0.6827, 0.4373, 0.7631], ["Hf", 0.1059, 0.7534, 0.1085], ["O", 0.5386, 0.0279, 0.2566], ["Hf", 0.2486, 0.3709, 0.6698], ["O", 0.5503, 0.4985, 0.124], ["O", 0.7393, 0.6615, 0.3878], ["O", 0.1125, 0.8504, 0.2657], ["O", 0.9658, 0.6686, 0.6266], ["Hf", 0.2652, 0.119, 0.5189], ["O", 0.9937, 0.8111, 0.8332], ["B", 0.0379, 0.1666, 0.6869], ["Hf", 0.6382, 0.6412, 0.2068], ["O", 0.1584, 0.3778, 0.8339], ["O", 0.9912, 0.4965, 0.007], ["O", 0.2894, 0.176, 0.1223], ["O", 0.2856, 0.4029, 0.0928], ["Hf", 0.4071, 0.8647, 0.6962], ["B", 0.465, 0.5157, 0.5813], ["O", 0.6377, 0.8094, 0.2931], ["Hf", 0.8003, 0.1477, 0.6929], ["Hf", 0.9863, 0.3838, 0.877], ["B", 0.0972, 0.4953, 0.2494], ["O", 0.2611, 0.1466, 0.3406], ["O", 0.0704, 0.599, 0.218], ["O", 0.3769, 0.5118, 0.6626], ["Hf", 0.7221, 0.5037, 0.4751], ["Hf", 0.47, 0.8709, 0.2459], ["O", 0.4445, 0.7486, 0.8535], ["Hf", 0.2998, 0.3065, 0.2557], ["O", 0.2237, 0.118, 0.8822], ["O", 0.6561, 0.897, 0.8557], ["O", 0.0721, 0.2597, 0.0078], ["Hf", 0.3808, 0.5512, 0.1158], ["B", 0.0086, 0.1901, 0.0838], ["O", 0.1811, 0.7597, 0.9138], ["O", 0.5763, 0.4977, 0.3536], ["B", 0.4541, 0.5503, 0.3521], ["O", 0.9545, 0.488, 0.7366], ["O", 0.5557, 0.7937, 0.643], ["O", 0.4447, 0.2444, 0.9756], ["B", 0.9277, 0.7856, 0.6279], ["B", 0.2398, 0.008, 0.8479], ["Hf", 0.497, 0.1221, 0.1129], ["B", 0.7941, 0.1818, 0.1427], ["B", 0.1127, 0.8349, 0.8493], ["B", 0.4649, 0.2915, 0.8656], ["O", 0.7801, 0.566, 0.6447], ["O", 0.1588, 0.4936, 0.5835], ["O", 0.7233, 0.3332, 0.3778], ["O", 0.3617, 0.3042, 0.8028], ["B", 0.905, 0.5729, 0.6714], ["O", 0.0036, 0.8628, 0.5723], ["O", 0.9038, 0.2204, 0.4024], ["Hf", 0.2093, 0.0266, 0.1959], ["O", 0.417, 0.5616, 0.9406], ["O", 0.4768, 0.2725, 0.2305], ["O", 0.8294, 0.6801, 0.8655], ["O", 0.3498, 0.9506, 0.8554], ["B", 0.0344, 0.9781, 0.5661], ["O", 0.7227, 0.094, 0.8345], ["O", 0.2102, 0.7196, 0.4033], ["O", 0.0564, 0.1119, 0.1612], ["O", 0.7907, 0.4332, 0.9045], ["Hf", 0.8295, 0.5621, 0.025], ["O", 0.5686, 0.3288, 0.8258], ["O", 0.8859, 0.2098, 0.0697], ["Hf", 0.6295, 0.3686, 0.2218], ["O", 0.4571, 0.6563, 0.2802], ["O", 0.3806, 0.9701, 0.1115], ["O", 0.3225, 0.2857, 0.5342], ["O", 0.7425, 0.86, 0.4673], ["O", 0.9781, 0.0657, 0.6415], ["O", 0.7357, 0.0476, 0.5649]]}, "structure_after_r2scan": {"lattice_angstrom": [[11.486, 0.113, -0.023], [0.113, 10.974, -0.019], [-0.023, -0.019, 11.351]], "sites_fractional": [["O", 0.5938, 0.5993, 0.825], ["O", 0.7229, 0.7021, 0.0854], ["O", 0.7658, 0.49, 0.1853], ["O", 0.5823, 0.0346, 0.9777], ["O", 0.3844, 0.0177, 0.6012], ["B", 0.6388, 0.0096, 0.8769], ["O", 0.945, 0.7408, 0.0252], ["O", 0.1738, 0.9138, 0.0595], ["O", 0.1382, 0.9479, 0.8065], ["Hf", 0.3379, 0.8172, 0.9883], ["O", 0.8213, 0.1072, 0.2279], ["B", 0.784, 0.9784, 0.4753], ["O", 0.4768, 0.7518, 0.0931], ["O", 0.8199, 0.8305, 0.674], ["B", 0.8455, 0.3203, 0.4085], ["O", 0.2942, 0.778, 0.6511], ["B", 0.8705, 0.1124, 0.3355], ["Hf", 0.6826, 0.7551, 0.7444], ["B", 0.9173, 0.7525, 0.9071], ["Hf", 0.2652, 0.6402, 0.5527], ["B", 0.7044, 0.7818, 0.3902], ["O", 0.9687, 0.2202, 0.7699], ["O", 0.7537, 0.3032, 0.669], ["B", 0.2099, 0.8165, 0.3366], ["O", 0.1379, 0.3974, 0.2892], ["O", 0.6919, 0.2252, 0.1143], ["O", 0.1479, 0.2053, 0.6514], ["O", 0.5786, 0.4724, 0.5985], ["O", 0.1335, 0.0056, 0.5046], ["O", 0.872, 0.0067, 0.3986], ["O", 0.8776, 0.4218, 0.4672], ["B", 0.4832, 0.6264, 0.8724], ["O", 0.2626, 0.6887, 0.107], ["O", 0.4275, 0.5739, 0.4808], ["O", 0.3069, 0.8914, 0.3196], ["O", 0.3728, 0.4729, 0.3006], ["Hf", 0.2553, 0.2827, 0.96], ["Hf", 0.6844, 0.4332, 0.7712], ["Hf", 0.1011, 0.7539, 0.1081], ["O", 0.5372, 0.0212, 0.2442], ["Hf", 0.2483, 0.3776, 0.6745], ["O", 0.5554, 0.4941, 0.1289], ["O", 0.736, 0.658, 0.3951], ["O", 0.117, 0.8527, 0.2655], ["O", 0.9548, 0.6677, 0.6291], ["Hf", 0.2679, 0.1207, 0.5203], ["O", 0.9871, 0.8159, 0.8336], ["B", 0.0431, 0.1678, 0.6891], ["Hf", 0.6435, 0.6348, 0.213], ["O", 0.1569, 0.3867, 0.8369], ["O", 0.9902, 0.5052, 0.0069], ["O", 0.2922, 0.1748, 0.1213], ["O", 0.2882, 0.408, 0.0979], ["Hf", 0.4276, 0.8727, 0.6999], ["B", 0.4679, 0.5153, 0.5851], ["O", 0.6324, 0.8082, 0.2979], ["Hf", 0.8104, 0.1393, 0.6984], ["Hf", 0.9884, 0.3849, 0.8804], ["B", 0.0978, 0.4999, 0.2562], ["O", 0.2636, 0.1457, 0.3413], ["O", 0.0609, 0.603, 0.2225], ["O", 0.3809, 0.5161, 0.6654], ["Hf", 0.716, 0.497, 0.4805], ["Hf", 0.4663, 0.8613, 0.24], ["O", 0.4367, 0.7413, 0.85], ["Hf", 0.3051, 0.3079, 0.2566], ["O", 0.2253, 0.1248, 0.8819], ["O", 0.6058, 0.9089, 0.8089], ["O", 0.0781, 0.2664, 0.0122], ["Hf", 0.3891, 0.5565, 0.1201], ["B", 0.0142, 0.1943, 0.0842], ["O", 0.1719, 0.7565, 0.9121], ["O", 0.5771, 0.4901, 0.358], ["B", 0.4581, 0.5479, 0.3571], ["O", 0.9437, 0.4834, 0.738], ["O", 0.5549, 0.7679, 0.6299], ["O", 0.4435, 0.2496, 0.9763], ["B", 0.9226, 0.7892, 0.6293], ["B", 0.234, 0.0101, 0.8478], ["Hf", 0.4886, 0.1142, 0.1039], ["B", 0.8026, 0.1799, 0.1323], ["B", 0.1043, 0.8376, 0.8504], ["B", 0.464, 0.2967, 0.8671], ["O", 0.7712, 0.5713, 0.6517], ["O", 0.1628, 0.512, 0.5984], ["O", 0.7267, 0.3257, 0.3771], ["O", 0.3619, 0.3132, 0.8056], ["B", 0.8958, 0.5725, 0.6743], ["O", 0.0007, 0.861, 0.5718], ["O", 0.9116, 0.2188, 0.3856], ["Hf", 0.2108, 0.0264, 0.1954], ["O", 0.4222, 0.5537, 0.9443], ["O", 0.4798, 0.2662, 0.2256], ["O", 0.8202, 0.6923, 0.871], ["O", 0.3403, 0.9471, 0.8532], ["B", 0.0403, 0.9757, 0.5665], ["O", 0.7282, 0.0781, 0.834], ["O", 0.2139, 0.7172, 0.404], ["O", 0.0604, 0.1178, 0.1656], ["O", 0.7916, 0.4343, 0.9108], ["Hf", 0.8292, 0.5668, 0.0294], ["O", 0.5684, 0.3252, 0.8272], ["O", 0.894, 0.2116, 0.0624], ["Hf", 0.6313, 0.3572, 0.2223], ["O", 0.4619, 0.6568, 0.2847], ["O", 0.3769, 0.9613, 0.1059], ["O", 0.3175, 0.2926, 0.5351], ["O", 0.7394, 0.8646, 0.4671], ["O", 0.984, 0.0689, 0.6365], ["O", 0.7476, 0.0579, 0.5589]]}, "run_times": ["r²SCAN and HSE06 on the channel's crystal in our DFT code (4 atoms): 11 s on 16 vCPUs (Intel Xeon).", "melt, quench and vibrations of the glass with PET-MAD, 6 runs (110 atoms): 899 to 1,088 s each on 4 vCPUs (Intel Xeon).", "r²SCAN relaxation of the glass in our DFT code, 6 runs (110 atoms): 247 to 1,365 s each on 16 vCPUs (AMD EPYC, Intel Xeon).", "levels of the glass in our DFT code, once with HSE06 and twice with dielectric-dependent PBE0, 6 runs (110 atoms): 320 to 625 s each on 16 vCPUs (AMD EPYC, Intel Xeon).", "melt and quench of the insulator on the channel with PET-MAD, 10 runs (298 atoms): 925 to 2,507 s each on 16 vCPUs (AMD EPYC, Intel Xeon).", "r²SCAN relaxation of the stack in our DFT code, 10 runs (388 atoms): 523 to 1,309 s each on 16 vCPUs (AMD EPYC, Intel Xeon)."]}